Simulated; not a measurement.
{"formula": "C6H24Br2N4O2", "space_group": "P2_1/c", "property": "electric field gradients and quadrupole couplings", "method": {"name": "r²SCAN+rVV10", "program": "dft", "known_error": "In our tests on 74 crystals, 83 quadrupole couplings of various elements lay typically 10% from the measured ones, and within 25% four times in five, though small ones can be far off."}, "notes": ["The gradients are for atoms at rest. Vzz is the tensor's principal value of largest size. A coupling is the size of eQVzz/h, for the isotope's tabulated quadrupole moment Q (Stone, IAEA, INDC(NDS)-0833, 2021). A site's number counts its element's sites in the structure's order.", "Our tests had no ²H, and no ¹⁴N in a molecule. Where water or a CH₃, NH₃ or NH₄ group turns, a measured coupling is an average, and can be far smaller.", "The remaining notes are on the crystal's structure and ground state.", "In a crystal of molecules, the gap in r²SCAN+rVV10 was typically 35 to 45% narrower than by G₀W₀ in our tests."], "caution": "Some of these results are doubtful; see the notes after them.", "values": {"sites": {"C1": {"Vzz_1e21_V_per_m2": 3.65, "asymmetry": 0.21}, "C2": {"Vzz_1e21_V_per_m2": 2.38, "asymmetry": 0.33}, "C3": {"Vzz_1e21_V_per_m2": 2.13, "asymmetry": 0.64}, "H1": {"Vzz_1e21_V_per_m2": 2.75, "asymmetry": 0.02, "isotope": "2H", "quadrupole_coupling_size_MHz": 0.19, "highest_NQR_line_MHz": 0.144}, "H2": {"Vzz_1e21_V_per_m2": 3.22, "asymmetry": 0.15, "isotope": "2H", "quadrupole_coupling_size_MHz": 0.222, "highest_NQR_line_MHz": 0.175}, "H3": {"Vzz_1e21_V_per_m2": 2.61, "asymmetry": 0.06, "isotope": "2H", "quadrupole_coupling_size_MHz": 0.18, "highest_NQR_line_MHz": 0.138}, "H4": {"Vzz_1e21_V_per_m2": 2.63, "asymmetry": 0.07, "isotope": "2H", "quadrupole_coupling_size_MHz": 0.182, "highest_NQR_line_MHz": 0.14}, "H5": {"Vzz_1e21_V_per_m2": 2.59, "asymmetry": 0.06, "isotope": "2H", "quadrupole_coupling_size_MHz": 0.179, "highest_NQR_line_MHz": 0.137}, "H6": {"Vzz_1e21_V_per_m2": 2.88, "asymmetry": 0.02, "isotope": "2H", "quadrupole_coupling_size_MHz": 0.199, "highest_NQR_line_MHz": 0.15}, "H7": {"Vzz_1e21_V_per_m2": 2.56, "asymmetry": 0.05, "isotope": "2H", "quadrupole_coupling_size_MHz": 0.177, "highest_NQR_line_MHz": 0.135}, "H8": {"Vzz_1e21_V_per_m2": 2.63, "asymmetry": 0.06, "isotope": "2H", "quadrupole_coupling_size_MHz": 0.182, "highest_NQR_line_MHz": 0.139}, "H9": {"Vzz_1e21_V_per_m2": 2.08, "asymmetry": 0.03, "isotope": "2H", "quadrupole_coupling_size_MHz": 0.144, "highest_NQR_line_MHz": 0.109}, "H10": {"Vzz_1e21_V_per_m2": 2.57, "asymmetry": 0.06, "isotope": "2H", "quadrupole_coupling_size_MHz": 0.178, "highest_NQR_line_MHz": 0.136}, "H11": {"Vzz_1e21_V_per_m2": 2.24, "asymmetry": 0.19, "isotope": "2H", "quadrupole_coupling_size_MHz": 0.154, "highest_NQR_line_MHz": 0.123}, "H12": {"Vzz_1e21_V_per_m2": 3.87, "asymmetry": 0.11, "isotope": "2H", "quadrupole_coupling_size_MHz": 0.267, "highest_NQR_line_MHz": 0.208}, "O": {"Vzz_1e21_V_per_m2": -12.9, "asymmetry": 0.86, "isotope": "17O", "quadrupole_coupling_size_MHz": 7.97, "highest_NQR_line_MHz": 2.16}, "N1": {"Vzz_1e21_V_per_m2": -9.15, "asymmetry": 0.24, "isotope": "14N", "quadrupole_coupling_size_MHz": 4.52, "highest_NQR_line_MHz": 3.66}, "N2": {"Vzz_1e21_V_per_m2": 2.32, "asymmetry": 0.73, "isotope": "14N", "quadrupole_coupling_size_MHz": 1.15, "highest_NQR_line_MHz": 1.07}, "Br": {"Vzz_1e21_V_per_m2": -5.29, "asymmetry": 0.66, "Vzz_axis": "at 79° to the line to its nearest atom, an H", "isotope": "79Br", "quadrupole_coupling_size_MHz": 39.5, "highest_NQR_line_MHz": 21.1}}}, "structure": {"cell": {"a": 4.596, "b": 10.77, "c": 13.252, "beta": 91.74}, "sites": [["C", "4e", 0.0824, 0.1027, 0.3126], ["C", "4e", 0.0969, 0.5123, 0.4558], ["C", "4e", 0.1026, 0.5707, 0.2804], ["H", "4e", -0.011, 0.6503, 0.0377], ["H", "4e", 0.1962, 0.1235, 0.1183], ["H", "4e", 0.2231, 0.0253, 0.3355], ["H", "4e", 0.2153, 0.1851, 0.3004], ["H", "4e", 0.2227, 0.071, 0.9383], ["H", "4e", 0.242, 0.5562, 0.0874], ["H", "4e", 0.2541, 0.5863, 0.4752], ["H", "4e", 0.2298, 0.0128, 0.7656], ["H", "4e", 0.2384, 0.7093, 0.1222], ["H", "4e", 0.2559, 0.6466, 0.2978], ["H", "4e", 0.2819, 0.5814, 0.6613], ["H", "4e", 0.4268, 0.6643, 0.7482], ["O", "4e", 0.384, 0.6632, 0.6758], ["N", "4e", 0.0809, 0.0449, 0.134], ["N", "4e", 0.1112, 0.6312, 0.1028], ["Br", "4e", 0.3925, 0.1625, 0.5809]], "relaxed_in": "r²SCAN+rVV10", "starting_structure": "a measured one from the Crystallography Open Database"}, "ground_state": {"method": "r²SCAN+rVV10", "program": "dft", "energy_above_hull_meV_per_atom": 80, "magnetic_order": "none"}, "notes_on_the_results": {"notes": ["By Löwdin's projections, Br's p orbital along the axis of Vzz holds 1.94 electrons, and the two across it 1.87 each on average. These counts move charge from anions to cations, so they compare only between sites with like neighbours, and to about 0.03 electron. In our tests an imbalance of under 0.2 electron followed the gradient poorly.", "Where the asymmetry is near 1, Vzz's sign and axis say little."]}, "run_times": {"this_property": ["r²SCAN+rVV10 single point with electric field gradients (76 atoms, 72 k-points): 42 s on 16 vCPUs (Intel Xeon).", "r²SCAN+rVV10 single point (76 atoms, 72 k-points): 28 s on 16 vCPUs (AMD EPYC).", "Together these used 19 vCPU-minutes."]}}